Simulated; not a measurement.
{"formula": "RbAu(SeO4)2", "space_group": "C2/m", "property": "relaxed structure and formation energy", "method": {"name": "r²SCAN", "program": "dft", "known_error": "On oxides and halides in our tests, it missed measured formation enthalpies by 0.07 eV per atom and volumes by 1% on average. Its competing phases and elements may have used one too. Put on one zero, their energies agreed within 0.13 meV per atom in nine of ten, but about one magnetic run in fifty ended in another state."}, "notes": ["A learned potential took the relaxation's first steps, and DFT finished it. No distortion of lower symmetry was looked for, except any that an order of spins or orbitals brings, so the crystal may be unstable against one.", "The values with spin–orbit coupling rest on a further run, with no atom moved. All the others leave it out.", "The hull is built from a list of measured and predicted phases of these elements, in the same method. Most of those were relaxed by a learned potential and then loosely by DFT, which in a few left the potential's cell as it was.", "In our tests the cohesive energies of 22 transition metals missed by 0.4 eV per atom on average, and a compound carries its elements' errors in proportion.", "A label such as O1 counts that element's sites, in the structure's order.", "The formation energy is relative to bcc Rb, fcc Au, trigonal Se and O₂ molecules.", "Our list of phases has no other structure of this formula, so none was compared.", "In our tests on compounds of Rh, Ir, Pd, Pt or Au with oxygen or a halogen, the gap in r²SCAN was typically 30 to 50% narrower than HSE06's, which may itself be too wide."], "values": {"formation_energy_eV_per_atom": -0.79, "energy_above_hull_meV_per_atom": 0, "cohesive_energy_eV_per_atom": 3.45, "band_gap_eV": 1.88, "gap_is_direct": true, "least_direct_gap_eV": 1.88, "density_g_per_cm3": 4.97, "volume_Å3_per_atom": 15.83, "magnetic_order": "none", "formation_energy_with_spin_orbit_eV_per_atom": -0.796, "band_gap_with_spin_orbit_eV": 1.93, "least_direct_gap_with_spin_orbit_eV": 1.93, "dimensions_of_bonding": 3, "is_polar": false, "nearest_neighbours_Å": {"Se–O": 1.61, "Au–O": 2.0, "Rb–O": 2.89}, "neighbours": {"Rb": "10 O (2 at 2.89, 4 at 3.03 and 4 at 3.26 Å)", "Au": "4 O at 2.00 Å [AuO₄ square, angles 83 to 97°]", "Se": "4 O (2 at 1.61 and 2 at 1.72 Å) [SeO₄ tetrahedron, angles 100 to 119°]", "O1": "1 Se at 1.61 Å and 1 Rb at 2.89 Å", "O2": "1 Se at 1.61 Å and 2 Rb at 3.03 Å", "O3": "1 Se at 1.72 Å, 1 Au at 2.00 Å (Se–O–Au 123°) and 1 Rb at 3.26 Å"}, "lowest_mixture_of_other_formulas": [{"formula": "Rb2Se2O7", "space_group": "C2/c", "share_of_atoms": 0.458, "formation_energy_eV_per_atom": -1.21, "structure_is_from": "the Materials Project"}, {"formula": "Au2(Se2O5)(SeO3)2", "space_group": "C2/c", "share_of_atoms": 0.354, "formation_energy_eV_per_atom": -0.575, "structure_is_from": "the Materials Project"}, {"formula": "Au2O3", "space_group": "Fdd2", "share_of_atoms": 0.104, "formation_energy_eV_per_atom": -0.144, "structure_is_from": "the Materials Project"}, {"formula": "O2", "space_group": "C2/m", "share_of_atoms": 0.083, "formation_energy_eV_per_atom": -0.028, "structure_is_from": "the Materials Project"}], "energy_above_that_mixture_meV_per_atom": -14}, "measured": ["Measured at an unlisted temperature: a = 10.787 Å, b = 5.227 Å, c = 7.393 Å and β = 116.45° (Büchner and Wickleder, Zeitschrift für anorganische und allgemeine Chemie, 2004; COD 1510266). The relaxed volume is 1.8% larger. In the measured cell, the relaxed fractional coordinates put every atom within 0.03 Å of its measured place.", "Measured: volume 15.55 Å³/atom (diffraction)."], "structure": {"cell": {"a": 10.772, "b": 5.27, "c": 7.485, "beta": 116.6}, "sites": [["Rb", "2a", 0, 0, 0], ["Au", "2d", 0, 0.5, 0.5], ["Se", "4i", 0.1991, 0, 0.6552], ["O", "4i", 0.1739, 0, 0.4264], ["O", "4i", 0.3557, 0, 0.8302], ["O", "8j", 0.117, 0.2486, 0.7062]], "relaxed_in": "r²SCAN", "before_relaxation": {"source": "a measured one from the Crystallography Open Database", "space_group": "C2/m", "cell": {"a": 10.787, "b": 5.227, "c": 7.393, "beta": 116.45}, "sites": [["Rb", "2a", 0, 0, 0], ["Au", "2d", 0, 0.5, 0.5], ["Se", "4i", 0.1995, 0, 0.6579], ["O", "4i", 0.1757, 0, 0.426], ["O", "4i", 0.3538, 0, 0.83], ["O", "8j", 0.1166, 0.2471, 0.7097]]}}, "notes_on_the_results": {"notes": ["Through its 4 O, Au shares corners with 4 Se. Through its 4 O, Se shares corners with 2 Au. That count leaves out Rb.", "The relaxed crystal is itself among the listed phases, one from the Materials Project, and the Materials Project or the COD lists a sample in its space group.", "No moments survive from a start with parallel spins.", "The band gap is direct, at a point near k = (0.02, 0.5, −0.47). The valence bands are as high at the zone-boundary point k = (0.5, 0.5, 0), to within 0.01 eV. Here k is in the reciprocal axes of the conventional cell."]}, "run_times": {"relaxation_and_ground_state": ["r²SCAN single point, 3 runs (12 atoms): from 8 s (36 k-points) to 17 s (192 k-points) on 4 vCPUs (AMD EPYC), summing to 39 s.", "r²SCAN relaxation (12 atoms, 60 k-points, 8 steps): 9 s on 16 vCPUs (AMD EPYC).", "r²SCAN single point with band energies (12 atoms, 60 k-points, bands at 107 k-points): 6 s on 16 vCPUs (AMD EPYC).", "r²SCAN single point with band energies, 2 runs (12 atoms, 60 k-points): 12 s (bands at 30 k-points) and 15 s (bands at 38 k-points) on 4 vCPUs (AMD EPYC).", "r²SCAN+SOC single point with band energies (12 atoms, 36 k-points, bands at 10 k-points): 8 s on 16 vCPUs (AMD EPYC).", "Together these used 11 vCPU-minutes."]}}